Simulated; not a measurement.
{"material": "amorphous La₀.₉Lu₀.₁O₁.₅ on GaN", "family": "amorphous insulators on GaN and silicon carbide", "design": {"channel": "GaN", "host": "La", "guest": "Lu", "share": 0.1, "nitrogen": 0}, "what": "band alignment of amorphous La₀.₉Lu₀.₁O₁.₅ on GaN(0001)", "method": "The line-up is the mean of 10 stacks in r²SCAN, and the insulator's edges are the median of 6 vibrating cells in dielectric-dependent PBE0. All were quenched with the learned potential PET-MAD. The channel's edges are HSE06's, with spin–orbit coupling. The code is our DFT code, but for the channel's lattice and spin–orbit shift and the permittivity, which are VASP's. The interfaces are abrupt, with no interlayer. A stack has a gap if r²SCAN gives it over 0.3 eV at its one k-point. The others are averaged in, and the barriers are unsound if they are the majority. The optical permittivity is from r²SCAN in VASP.", "check_against_measurements": {"summary": "Barriers for holes were compared with 18 photoemission values from three groups, mostly of simple oxides on GaN. A change of insulator within one group's values was 0.63 eV off, against 1.03 eV for predicting no change, but among the metal oxides alone it was hardly better than predicting no change. Barriers for electrons failed the same check (1.6 eV off, no better than no change), and oxynitrides, the interface's own dipole and the other properties are unchecked.", "properties": {"barrier for holes": {"bar": "missed, with an error in a change of 0.63 eV, where 0.5 was allowed and predicting no change gives 1.03", "least_change_taken_as_resolved": "0.65 eV"}}, "failed": {"barrier for electrons": "an error in a change of 1.63 eV, against a bar of 0.50 and 1.60 for predicting no change"}}, "known_limit": "Against 12 measured cases on GaN and SiC, ten of this method's conduction edges were within about 0.8 eV, as often high as low. MgO's was about 3 eV too low, and that of an oxide of Al and Ti 1.5 eV too high. So a change in the barrier for electrons between insulators was no better than predicting none.", "caveats": ["By our own rule, a cell is partly crystallised if its cations' strongest Bragg peak is over half a perfect crystal's. Glassy ones have 0.15 to 0.4 of it, and some lie between.", "The hybrid's gaps of these glasses can miss those of real films by about 2 eV either way. Silica's is 9.9 eV against a measured 8.9 (Afanas'ev and Stesmans, 2000), and MgO's barriers on GaN are 2.3 eV for holes and 0.1 for electrons, against a measured 1.2 and 2.8 (Supardan and colleagues, 2019)."], "against_photoemission": "This very pair wasn't compared. In the check's La₂O₃ on GaN, the barrier for holes is 0.97 eV below one group's measured value. This design may miss by another amount.", "percent_of_stacks_with_a_gap": 100.0, "channel_gap_ev": 3.154, "values": {"electron_barrier_ev": 1.829, "hole_barrier_ev": 0.017, "insulator_gap_ev": 5.0, "density_g_cm3": 6.27, "optical_permittivity": 4.1}, "standard_errors_of_sampling": {"electron_barrier_ev": 0.102, "hole_barrier_ev": 0.083, "insulator_gap_ev": 0.066, "density_g_cm3": 0.089, "optical_permittivity": 0.037}, "partly_crystallised_but_counted_with_the_rest": {"stacks": "2 of 10", "cells_of_the_glass": "2 of 6"}, "definitions": "The barrier for holes is the channel's valence edge less the insulator's, and that for electrons is the insulator's conduction edge less the channel's. By our own rule, the glass's valence edge passes over one filled level for every 20 anions, which in oxides usually puts it 0.2 to 0.7 eV under the highest, and with nitrogen can put it further. Its conduction edge passes over up to as many empty levels that are spread over fewer than ten atoms.", "run_times": ["r²SCAN and HSE06 on the channel's crystal in our DFT code (4 atoms): 11 s on 16 vCPUs (Intel Xeon).", "melt, quench and vibrations of the glass with PET-MAD, 6 runs (95 atoms): 823 to 1,118 s each on 4 vCPUs (AMD EPYC, Intel Xeon).", "r²SCAN relaxation of the glass in our DFT code, 6 runs (95 atoms): 360 to 1,036 s each on 16 vCPUs (Intel Xeon).", "levels of the glass in our DFT code, once with HSE06 and twice with dielectric-dependent PBE0, 6 runs (95 atoms): 427 to 945 s each on 16 vCPUs (Intel Xeon).", "melt and quench of the insulator on the channel with PET-MAD, 10 runs (277 atoms): 819 to 1,405 s each on 16 vCPUs (AMD EPYC, Intel Xeon).", "r²SCAN relaxation of the stack in our DFT code, 10 runs (367 atoms): 796 to 1,752 s each on 16 vCPUs (Intel Xeon)."]}